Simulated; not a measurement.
{"formula": "Ti3Ru2Rh", "space_group": "P4/mmm", "property": "relaxed structure and formation energy", "method": {"name": "r²SCAN", "program": "dft", "known_error": "On alloys and other crystals with few anions or none in our tests, it missed measured formation enthalpies by 0.05 eV per atom and volumes by 1.5% on average. Its competing phases and elements may have used any of our builds. Put on one zero, their energies agreed within 0.13 meV per atom in nine of ten, but about one magnetic run in fifty ended in another state."}, "notes": ["A learned potential took the relaxation's first steps, and DFT finished it. No distortion of lower symmetry was looked for, except any that an order of spins or orbitals brings, so the crystal may be unstable against one.", "The hull is built from a list of measured and predicted phases of these elements, in the same method. Most of those were relaxed by a learned potential and then loosely by DFT, which in a few left the potential's cell as it was.", "In our tests the cohesive energies of 22 transition metals missed by 0.4 eV per atom on average, and a compound carries its elements' errors in proportion.", "The states at the Fermi level are averaged over about 0.1 eV.", "A label such as Ti1 counts that element's sites, in the structure's order.", "The formation energy is relative to ω-Ti (lower in r²SCAN than its usual form), hcp Ru and fcc Rh.", "Our list of phases has no other structure of this formula, so none was compared."], "values": {"formation_energy_eV_per_atom": -0.824, "energy_above_hull_meV_per_atom": 7, "cohesive_energy_eV_per_atom": 6.17, "band_gap_eV": 0.0, "states_at_fermi_level_per_eV_per_atom": 0.52, "unenhanced_sommerfeld_coefficient_mJ_per_K2_per_mol_of_atoms": 1.23, "density_g_per_cm3": 8.56, "volume_Å3_per_atom": 14.5, "magnetic_order": "none", "dimensions_of_bonding": 3, "is_polar": false, "nearest_neighbours_Å": {"Ti–Ru": 2.64, "Ti–Rh": 2.68}, "neighbours": {"Ti1": "8 Ru at 2.67 Å and 6 Ti (2 at 3.03 and 4 at 3.08 Å)", "Ti2": "4 Ru at 2.64 Å, 4 Rh at 2.68 Å and 6 Ti (1 at 3.03, 4 at 3.08 and 1 at 3.11 Å)", "Ru": "8 Ti (4 at 2.64 and 4 at 2.67 Å), 1 Rh at 3.04 Å and 5 Ru at 3.08 Å", "Rh": "8 Ti at 2.68 Å, 2 Ru at 3.04 Å and 4 Rh at 3.08 Å"}, "lowest_mixture_of_other_formulas": [{"formula": "TiRu", "space_group": "Pm-3m", "share_of_atoms": 0.667, "formation_energy_eV_per_atom": -0.839, "structure_is_from": "the Materials Project"}, {"formula": "TiRh", "space_group": "Cmcm", "share_of_atoms": 0.333, "formation_energy_eV_per_atom": -0.814, "structure_is_by_analogy": true}], "energy_above_that_mixture_meV_per_atom": 7}, "structure": {"cell": {"a": 3.082, "c": 9.161}, "sites": [["Ti", "1a", 0, 0, 0], ["Ti", "2g", 0, 0, 0.3304], ["Ru", "2h", 0.5, 0.5, 0.1678], ["Rh", "1d", 0.5, 0.5, 0.5]], "relaxed_in": "r²SCAN", "before_relaxation": {"source": "a calculated one from the Alexandria database", "space_group": "P4/mmm", "cell": {"a": 3.095, "c": 9.232}, "sites": [["Ti", "1a", 0, 0, 0], ["Ti", "2g", 0, 0, 0.3305], ["Ru", "2h", 0.5, 0.5, 0.1675], ["Rh", "1d", 0.5, 0.5, 0.5]]}}, "notes_on_the_results": {"notes": ["No lower state came from starting with parallel or opposed spins."]}, "run_times": {"relaxation_and_ground_state": ["The learned potential PET-MAD, first guess at the structure, which DFT may not use (6 atoms): 12 s on 4 vCPUs (AMD EPYC).", "r²SCAN single point, 12 runs: from 7 s (6 atoms, 384 k-points, light settings) to 28 s (12 atoms, 196 k-points, spin-polarised, light settings) on 4 vCPUs (AMD EPYC), summing to 2.9 min.", "r²SCAN relaxation (6 atoms, 432 k-points, 5 steps): 14 s on 4 vCPUs (AMD EPYC).", "r²SCAN relaxation (6 atoms, 1,014 k-points, 4 steps): 8 s on 16 vCPUs (AMD EPYC).", "r²SCAN single point with band energies (6 atoms, 486 k-points, bands at 234 k-points): 18 s on 4 vCPUs (AMD EPYC).", "Together these used 16 vCPU-minutes."]}}